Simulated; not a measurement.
{"formula": "Sc2PdAgGa4", "space_group": "Amm2", "property": "plasma frequency and Fermi velocity", "method": {"name": "r²SCAN", "program": "The DFT code and BoltzTraP2 26.3.1", "known_error": "In our tests on 28 metals, its plasma frequencies missed the measured ones by 13% in the median and were mostly too high, most of all in the magnets Fe and FeSn, at 1.7 and 2.6 times the measured."}, "notes": ["BoltzTraP2 interpolated the bands from 261 irreducible k-points. The sums over the Fermi surface are at 300 K, without spin–orbit coupling. The plasma frequency is Drude's, unscreened. All electrons are taken to have one mean free path λ, which isn't calculated. Correlations that make electrons heavier are left out."], "structure": {"cell": {"a": 6.416, "b": 4.303, "c": 9.947}, "sites": [["Sc", "2a", 0, 0, 0], ["Sc", "2b", 0.5, 0, 0.1692], ["Pd", "2a", 0, 0, 0.2857], ["Ag", "2b", 0.5, 0, 0.8805], ["Ga", "4c", 0.1976, 0, 0.7057], ["Ga", "4c", 0.2949, 0, 0.4597]], "relaxed_in": "r²SCAN", "starting_structure": "a calculated one from the Open Quantum Materials Database"}, "values": {"plasma_frequency_eV": 3.33, "rms_fermi_velocity_1e5_m_per_s": 5.14, "resistivity_times_mean_free_path_1e-16_ohm_m2": 25.7, "lowest_plasma_frequency_eV": 2.39, "highest_plasma_frequency_eV": 3.72, "resistivity_times_mean_free_path_along_best_axis_1e-16_ohm_m2": 19.8, "resistivity_times_mean_free_path_along_worst_axis_1e-16_ohm_m2": 44.6}, "ground_state": {"method": "r²SCAN", "program": "dft", "energy_above_hull_meV_per_atom": 48, "magnetic_order": "none"}, "notes_on_the_results": {"notes": ["The plasma frequency is 3.72 eV along c, 3.70 along b and 2.39 along a, with a root mean square of 3.33. On their own k-mesh, these sums have 0.28 states per eV and atom at the Fermi level.", "The resistivity times λ is 19.8 × 10⁻¹⁶ Ω m² along b, 22.8 along c and 44.6 along a, with a harmonic mean of 25.7."]}, "run_times": {"this_property": ["r²SCAN single point with band energies (8 atoms, 320 k-points, bands at 108 k-points): 30 s on 4 vCPUs (AMD EPYC).", "r²SCAN single point with band energies, 2 runs (8 atoms, 320 k-points): 18 s (bands at 320 k-points) and 20 s (bands at 261 k-points) on 16 vCPUs (AMD EPYC).", "BoltzTraP2, band interpolation and Boltzmann transport, 2 runs (8 atoms, 6 bands): 5 s (108 irreducible k-points) and 7 s (261 irreducible k-points) on 4 vCPUs (AMD EPYC).", "Together these used 13 vCPU-minutes."]}}